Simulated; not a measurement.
{"formula": "BiPoCl", "space_group": "P3m1", "property": "effective masses", "method": {"name": "r²SCAN+rVV10 without spin–orbit coupling or phonons, as the bare bands' conductivity masses, averaged over each edge's carriers at 300 K", "program": "The DFT code and BoltzTraP2 26.3.1", "known_error": "In our tests on two lead chalcogenides, of whose gaps spin–orbit coupling takes much, masses without it were about four times the measured ones or more."}, "notes": ["A carrier's mass is the harmonic mean over directions.", "The distance to the next band is the least at one k-point, among the states within 0.1 eV of the edge.", "The remaining notes are on the crystal's structure and ground state.", "Nearly all the compounds of Po from which the hull is built are copies of like elements' compounds, so a missing competing phase is likelier than usual.", "Without spin–orbit coupling, the gap in r²SCAN+rVV10 of a compound of Pb, Bi or Po can be far wider than the real one, as it is in PbTe and Bi₂Te₃.", "With spin–orbit coupling a gap in r²SCAN+rVV10 is usually too narrow, so it needn't be nearer the real one than the gap without."], "caution": "Some of these results are doubtful; see the notes after them.", "structure": {"cell": {"a": 4.312, "c": 6.252}, "sites": [["Bi", "1a", 0, 0, 0], ["Po", "1b", "1/3", "2/3", 0.2906], ["Cl", "1c", "2/3", "1/3", 0.7259]], "relaxed_in": "r²SCAN+rVV10", "starting_structure": "a guess, made by putting other elements into another crystal's structure, with its cell estimated from like compounds, by learned potentials and a fit to DFT's volumes"}, "values": {"electron_mass_mₑ": 0.14, "electron_masses_by_direction_mₑ": {"in the ab plane": 0.11, "along c": 0.36}, "electron_density_of_states_mass_mₑ": 0.15, "effective_density_of_conduction_states_at_300_K_per_cm3": 1.5e+18, "conduction_bottom_at": "A", "distance_to_the_next_conduction_band_eV": 1.17, "hole_mass_mₑ": 0.61, "hole_masses_by_direction_mₑ": {"in the ab plane": 0.66, "along c": 0.53}, "hole_density_of_states_mass_mₑ": 0.83, "effective_density_of_valence_states_at_300_K_per_cm3": 1.9e+19, "valence_top_at": "A", "distance_to_the_next_valence_band_eV": 0.24}, "ground_state": {"method": "r²SCAN+rVV10", "program": "dft", "energy_above_hull_meV_per_atom": 0, "magnetic_order": "none"}, "notes_on_the_results": {"notes": ["Spin–orbit coupling, which is left out, takes much of HSE06's gap, so the real masses may be far from these, and even several times lighter.", "With spin–orbit coupling HSE06 leaves little or no gap, so the real crystal may be a semimetal without these band edges."]}, "run_times": {"this_property": ["r²SCAN+rVV10 single point with band energies, 6 runs (3 atoms, 108 k-points): from 6 s (bands at 1 k-point) to 17 s (bands at 320 k-points) on 4 vCPUs (AMD EPYC), summing to 82 s.", "BoltzTraP2, band interpolation and Boltzmann transport (3 atoms, 4 bands, 501 irreducible k-points): 8 s on 4 vCPUs (Intel Xeon).", "Together these used 6.0 vCPU-minutes."]}}